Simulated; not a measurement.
{"formula": "La8Ga2Al", "space_group": "C2/m", "property": "electric field gradients and quadrupole couplings", "method": {"name": "r²SCAN", "program": "dft", "known_error": "In our tests on 74 crystals, 83 quadrupole couplings of various elements lay typically 10% from the measured ones, and within 25% four times in five, though small ones can be far off."}, "notes": ["The gradients are for atoms at rest. Vzz is the tensor's principal value of largest size. A coupling is the size of eQVzz/h, for the isotope's tabulated quadrupole moment Q (Stone, IAEA, INDC(NDS)-0833, 2021). A site's number counts its element's sites in the structure's order.", "At La1, La2, La3 and Ga, a coarser mesh of k-points may change the gradient by up to a quarter, or by 0.04 × 10²¹ V/m² where it is small."], "caution": "Some of these results are doubtful; see the notes after them.", "structure": {"cell": {"a": 8.919, "b": 14.661, "c": 5.847, "beta": 114.13}, "sites": [["La", "4g", 0, 0.23, 0], ["La", "4i", 0.4033, 0, 0.1981], ["La", "8j", 0.1924, 0.1121, 0.5595], ["Ga", "4h", 0, 0.3052, 0.5], ["Al", "2a", 0, 0, 0]], "relaxed_in": "r²SCAN", "starting_structure": "a calculated one from the Alexandria database"}, "values": {"sites": {"La1": {"Vzz_1e21_V_per_m2": 15.1, "asymmetry": 0.36, "isotope": "139La", "quadrupole_coupling_size_MHz": 75.1, "highest_NQR_line_MHz": 15.9}, "La2": {"Vzz_1e21_V_per_m2": 17.0, "asymmetry": 0.88, "isotope": "139La", "quadrupole_coupling_size_MHz": 84.5, "highest_NQR_line_MHz": 16.6}, "La3": {"Vzz_1e21_V_per_m2": 7.01, "asymmetry": 0.46, "isotope": "139La", "quadrupole_coupling_size_MHz": 34.9, "highest_NQR_line_MHz": 7.31}, "Ga": {"Vzz_1e21_V_per_m2": 7.12, "asymmetry": 0.08, "isotope": "69Ga", "quadrupole_coupling_size_MHz": 29.4, "highest_NQR_line_MHz": 14.7}, "Al": {"Vzz_1e21_V_per_m2": 1.69, "asymmetry": 0.15, "Vzz_axis": "at 43° to its shortest bond (to La)", "isotope": "27Al", "quadrupole_coupling_size_MHz": 6.0, "highest_NQR_line_MHz": 1.79}}}, "ground_state": {"method": "r²SCAN", "program": "dft", "energy_above_hull_meV_per_atom": 87, "magnetic_order": "none"}, "notes_on_the_results": {"notes": ["By Löwdin's projections, Al's p orbital along the axis of Vzz holds 0.72 electrons, and the two across it 0.78 each on average. These counts move charge from anions to cations, so they compare only between sites with like neighbours, and to about 0.03 electron. In our tests an imbalance of under 0.2 electron followed the gradient poorly.", "Where the asymmetry is near 1, Vzz's sign and axis say little."]}, "run_times": {"this_property": ["r²SCAN single point with electric field gradients, 2 runs (11 atoms): 10 s (280 k-points) and 42 s (588 k-points) on 16 vCPUs.", "r²SCAN single point (11 atoms, 280 k-points): 34 s on 16 vCPUs (Intel Xeon).", "Together these used 23 vCPU-minutes."]}}